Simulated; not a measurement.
{"formula": "Ag2MgSnSe4", "space_group": "I-4", "property": "piezoelectric response", "method": {"name": "r²SCAN+rVV10, from the Berry phases and stresses of strained cells, the Born charges and the vibrations at Γ, at 0 K, with the response to a field in r²SCAN", "program": "dft", "known_error": "In our tests of r²SCAN on three crystals like wurtzite, d₃₃ was 2 to 20% from the measured one, and a soft crystal's coefficients, or those whose electrons' and atoms' parts largely cancel, can be much further off."}, "notes": ["The coefficients are the independent ones of one domain, in Voigt's notation, with x along a and y in the plane of a and b. e is for a held strain, and d for a free crystal.", "The values leave out spin–orbit coupling.", "The remaining notes are on the crystal's structure and ground state.", "r²SCAN+rVV10 puts Cu's and Ag's filled d levels too high, so such a compound's gap is typically 0.6 to 1.1 eV too narrow, and can close."], "caution": "Some of these results are doubtful; see the notes after them.", "values": {"largest_longitudinal_e_C_per_m2": 0.33, "largest_longitudinal_d_pC_per_N": 10.0, "largest_shear_d_pC_per_N": 21.0, "size_of_hydrostatic_d_pC_per_N": 0.0, "largest_longitudinal_g_mV_m_per_N": 109, "largest_thickness_coupling_k2_percent": 1.6, "largest_shear_thickness_coupling_k2_percent": null, "largest_clamped_film_e31f_C_per_m2": 0.39, "largest_harvesting_figure_GPa": 1.7, "e_C_per_m2": {"e14": 0.33, "e15": -0.03, "e31": -0.01, "e36": 0.19}, "d_pC_per_N": {"d14": 20.9, "d15": -2.2, "d31": -0.3, "d36": 10.2}, "elastic_constants_GPa": {"C11": 61.8, "C12": 47.6, "C13": 47.0, "C33": 59.5, "C44": 15.7, "C66": 18.9, "C16": -0.3}}, "structure": {"cell": {"a": 6.074, "c": 11.695}, "sites": [["Ag", "2a", 0, 0, 0], ["Ag", "2c", 0, 0.5, 0.25], ["Mg", "2b", 0, 0, 0.5], ["Sn", "2d", 0, 0.5, 0.75], ["Se", "8g", 0.2378, 0.2527, 0.6245]], "relaxed_in": "r²SCAN+rVV10", "starting_structure": "a calculated one from the Alexandria database"}, "ground_state": {"method": "r²SCAN+rVV10", "program": "dft", "energy_above_hull_meV_per_atom": 19, "magnetic_order": "none"}, "notes_on_the_results": {"notes": ["The longitudinal e is largest in size along (x, y, z) = (0.55, 0.60, 0.58), at +0.33 C/m². Of that, −0.59 comes from the electrons with the atoms held, and +0.92 from the atoms' shifts.", "A plate's most nearly longitudinal thickness vibration has a coupling k² of up to 1.6%, with the plate's normal along (x, y, z) = (0.54, 0.60, 0.59). Along it, the static permittivity with the cell held is 9.8, and the stiffness against stretching is 74 GPa. A shear thickness vibration's k² is too unsure to count as a result, since a small error in the forces would change it by more than a quarter.", "In a film that its substrate holds in the plane, the transverse coefficient e₃₁,f, which is the charge on its faces for a stretch in the plane, is up to 0.39 C/m² in size, with the film's normal along (x, y, z) = (0.54, 0.58, 0.60). The harvesting figure e₃₁,f²/ε is up to 1.7 GPa, with the normal along (x, y, z) = (0.54, 0.58, 0.60), where the film's relative permittivity is 10.0.", "In size, the largest longitudinal d is 10.0 pC/N, along (x, y, z) = (0.55, 0.60, 0.58). The largest voltage coefficient g of a plate with electrodes on its faces, which is d over the free crystal's permittivity, both along its normal, is 109 mV m/N, along (x, y, z) = (0.55, 0.60, 0.58). The largest shear coefficient of any cut is 21.0 pC/N in size, with the field along (x, y, z) = (0.67, 0.74, 0.00), and the shear in a plane that contains the field. The crystal isn't polar, so an equal pressure on all sides gives no polarisation.", "Those oversensitive figures came out as follows: the shear k² 7.4%.", "The lowest vibration at Γ, at 18 cm⁻¹, is too near zero to tell whether the crystal would distort."]}, "run_times": {"this_property": ["r²SCAN+rVV10 finite-difference Γ-point phonons with their ground state (8 atoms, 200 k-points): 5.6 min on 16 vCPUs (Intel Xeon).", "r²SCAN DFPT permittivity and Born charges with their ground state (8 atoms, 200 k-points, 800-point k-mesh for the field's response in a reduced basis): 8.0 min on 16 vCPUs (AMD EPYC).", "r²SCAN DFPT permittivity and Born charges with their ground state (8 atoms, 800 k-points, 2,560-point k-mesh for the field's response in a reduced basis): 9.8 min on 32 vCPUs (AMD EPYC).", "r²SCAN+rVV10 single point with Berry-phase polarisation, 5 runs (8 atoms, 8×8×8 k-mesh): 37 s to 2.7 min each on 16 vCPUs, summing to 6.9 min.", "Together these used 11 vCPU-hours."]}}